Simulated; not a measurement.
{"formula": "Ti2Fe3Ir", "space_group": "P6_3/mmc", "property": "Mössbauer parameters", "of": {"nucleus": "193Ir"}, "method": {"name": "r²SCAN", "program": "dft", "known_error": "These runs use the DFT code's usual PAW data, as the ground state did."}, "notes": ["The hyperfine field rests on the calculated magnetic order, leaves out its orbital and dipolar parts, which can be as large, and isn't given as a value. It has hardly been tested at this nucleus, and may be several times off.", "Spin–orbit coupling is left out, which can move the gradients at and beside Ir. In our tests it moved some heavy elements' by next to nothing, and Bi's in Bi₂Se₃ by over half.", "The gradients are those of the magnetic state, whose order, uneven filling of the orbitals or slight distortion can give a site a gradient or an asymmetry that the structure's symmetry forbids.", "The remaining notes are on the crystal's structure and ground state.", "r²SCAN puts the magnetic metals Cr, Fe and Co too low in energy beside many of their compounds, so one that has been made can seem unstable, most of all where that element is among its competing phases.", "r²SCAN can give a metal moments that are too large, or that the real one lacks, and can choose the wrong order."], "structure": {"cell": {"a": 4.843, "c": 8.204}, "sites": [["Ti", "4f", "1/3", "2/3", 0.0578], ["Fe", "6h", 0.8288, 0.6576, 0.25], ["Ir", "2a", 0, 0, 0]], "relaxed_in": "r²SCAN", "starting_structure": "a calculated one from the Alexandria database"}, "values": {"sites": {"Ir": {"isomer_shift_mm_per_s": 1.93, "quadrupole_splitting_mm_per_s": -2.38, "Vzz_1e21_V_per_m2": -15.4, "asymmetry": 0, "Vzz_axis": "along c", "contact_hyperfine_field_T": null}}}, "ground_state": {"method": "r²SCAN", "program": "dft", "energy_above_hull_meV_per_atom": 94, "magnetic_order": "ferrimagnetic"}, "notes_on_the_results": {"notes": ["The parameters are for atoms at rest. Velocities are for the γ ray of 73 keV. The splitting has the sign of eQVzz, for the ground level's tabulated quadrupole moment Q of +751 mb (Stone, IAEA, INDC(NDS)-0833, 2021).", "At Ir the calculation gives a contact hyperfine field of −22.3 T, counted as positive along the crystal's net spin moment.", "By Löwdin's projections in the DFT code, Ir's d orbitals hold 8.06 electrons, and dxy + dx²−y² − (dxz + dyz)/2 − dz² is +0.02, with z along the axis of Vzz. These counts move charge from anions to cations, so they compare only between sites with like neighbours, and to about 0.03 electron. A positive imbalance makes Vzz more positive, but uneven p orbitals, which aren't counted, often outweigh it.", "The isomer shift is against Ir metal, from the density at the nucleus by a straight line that is fitted to the measured shifts of 7 sites. So few sites make the known error itself unsure, and five of them are complex ions, which we calculated in salts of our own choice."]}, "run_times": {"this_property": ["r²SCAN single point with electric field gradients (12 atoms, 1,352 k-points, spin-polarised): 6.7 min on 4 vCPUs (Intel Xeon).", "r²SCAN single point with electric field gradients on a coarser k-mesh as a check (12 atoms, 600 k-points, spin-polarised): 4.6 min on 4 vCPUs (Intel Xeon).", "r²SCAN single point (12 atoms, 600 k-points, spin-polarised): 28 s on 16 vCPUs (Intel Xeon).", "Together these used 53 vCPU-minutes."]}}